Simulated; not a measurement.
{"formula": "Co2(PO4)Cl", "space_group": "C2/c", "property": "band gap", "method": {"name": "HSE06, without phonons or spin–orbit coupling", "program": "dft", "known_error": "In our tests on 44 magnetic insulators of 3d metals, HSE06 missed the measured gap, mostly an edge of absorption, by 0.7 eV on average, and was usually too wide."}, "notes": ["The least direct gap is taken within one spin.", "Excitations within a partly filled d shell can absorb light far below this gap.", "Coordinates of k are in the reciprocal axes of the conventional cell.", "The remaining notes are on the crystal's structure and ground state.", "r²SCAN+U can choose the wrong magnetic order, or give one to a crystal that really has none."], "caution": "The crystal's structure or ground state is in some doubt; see the notes after the results.", "structure": {"cell": {"a": 13.573, "b": 9.146, "c": 9.243, "beta": 133.08}, "sites": [["Co", "4a", 0, 0, 0], ["Co", "4e", 0, 0.2719, 0.25], ["Co", "8f", 0.181, 0.2574, 0.1732], ["P", "8f", 0.2327, 0.0084, 0.4847], ["O", "8f", 0.1239, 0.096, 0.2861], ["O", "8f", 0.153, 0.0709, 0.0257], ["O", "8f", 0.1692, 0.381, 0.346], ["O", "8f", 0.1895, 0.4059, 0.032], ["Cl", "8f", 0.0737, 0.2646, 0.5765]], "relaxed_in": "r²SCAN+U (U = 2.3 eV on Co)", "starting_structure": "a measured one from the Crystallography Open Database"}, "values": {"band_gap_eV": 4.5, "gap_type": "indirect", "least_direct_gap_eV": 4.54, "least_direct_gap_at": "zone-boundary point k = (0.5, 0.5, 0)", "sizes_of_the_largest_moments_within_atomic_spheres_μB": {"Co": 2.62}}, "ground_state": {"method": "r²SCAN+U", "program": "dft", "energy_above_hull_meV_per_atom": 0, "band_gap_eV": 3.28, "magnetic_order": "ferrimagnetic", "kind_of_order_is_decided_in_this_method": false}, "notes_on_the_results": {"notes": ["Both edges belong to the spin of the positive moments.", "The remaining notes are on the crystal's structure and ground state.", "The magnetic order is undecided, since the lowest states are too close to rank with confidence. Its opposed Co moments are equal, as in an antiferromagnet, and it counts as ferrimagnetic only because no symmetry relates their sites."]}, "run_times": {"this_property": ["HSE06 single point with band energies (32 atoms, 18 k-points, bands at 7 k-points, spin-polarised): 3.7 min on 16 vCPUs (AMD EPYC)."]}}